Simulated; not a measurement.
{"formula": "Li2Ba2PuO6", "space_group": "R-3m", "property": "magnetic ordering temperature, exchange couplings and magnons", "method": {"name": "r²SCAN+U (U = 1 eV on Pu) fit to collinear orders' energies, with a classical Monte Carlo", "program": "The DFT code and UppASD 6.0.2", "known_error": "Our tests had too few crystals with such spins to give its error."}, "notes": ["The couplings are from the energies of collinear orders, with the relaxed crystal held. 6 runs were made, in cells of up to 22 atoms. The k-meshes have 30 to 36 points.", "The Curie–Weiss temperature is much rougher than an ordering temperature, and can have the wrong sign where couplings compete.", "With the same couplings, quantum spins S would have mean-field and Curie–Weiss temperatures (S + 1)/S times as large as these classical ones.", "With a U the couplings and magnons may still be too strong. Classical spins order too low, which can hide that in the temperature.", "The remaining notes are on the crystal's structure and ground state.", "With spin–orbit coupling a gap in r²SCAN+U is usually too narrow, so it needn't be nearer the real one than the gap without.", "r²SCAN+U can choose the wrong magnetic order, or give one to a crystal that really has none."], "caution": "The crystal's structure or ground state is in some doubt; see the notes after the results.", "structure": {"cell": {"a": 5.906, "c": 16.025}, "sites": [["Li", "6c", 0, 0, 0.4243], ["Ba", "6c", 0, 0, 0.2262], ["Pu", "3a", 0, 0, 0], ["O", "18h", 0.1579, 0.8421, 0.0799]], "relaxed_in": "r²SCAN+U (U = 1 eV on Pu)", "starting_structure": "a calculated one from the Alexandria database"}, "values": {"neel_temperature_K": null}, "ground_state": {"method": "r²SCAN+U", "program": "dft", "energy_above_hull_meV_per_atom": 30, "magnetic_order": "antiferromagnetic"}, "notes_on_the_results": {"notes": ["Because of the f moments of Pu, none of the figures below is given as a value.", "They are fitted to E = −Σ J e·e over pairs of unit vectors, so a positive J favours parallel spins. There are 3 couplings, out to 8.7 Å, which take in those of longer bonds. They have as many terms as there are energies, so nothing tests the fit. The spins are Pu 2.0 μB, by the orders' net moments. Spin–orbit coupling is left out, and the functional describes the f moments of Pu badly, so what follows may be far from the truth.", "The chief couplings in meV, each with the first atom's number of such neighbours and how their spins lie: Pu–Pu +0.29 (6 at 5.91 Å, parallel), −0.18 (6 at 6.34 Å, opposed), 0.00 (6 at 8.66 Å, opposed).", "All of one atom's couplings add up to: Pu +2.83 meV. In such a sum each counts as positive where it favours this order. In the model, parallel spins lie 1.1 meV per spin above this order, with the structure held.", "In the model this order is stable against every small turn, so no spiral, canting or other order lies lower.", "In a classical Monte Carlo (UppASD) it orders at 8.6 K, against 11 K in mean field. The Curie–Weiss temperature is +2.3 K for these classical spins.", "Magnons, by UppASD's linear spin-wave theory without anisotropy: their band is 3.7 meV wide, and long waves travel at 0.97 km/s.", "The remaining notes are on the crystal's structure and ground state.", "The ground state's moments on plutonium are the spins alone, without the orbital moments that spin–orbit coupling brings. The real moments on plutonium, and their order, may be quite different, or they may vanish."]}, "run_times": {"this_property": ["r²SCAN+U single point, 6 runs (22 atoms, spin-polarised): from 42 s (32 k-points) to 73 s (30 k-points) on 4 vCPUs (Intel Xeon), summing to 5.9 min.", "UppASD, classical Heisenberg Monte Carlo temperature scan with the model's ground state and spin waves (2 spins and 18 couplings per cell, supercells of some thousands of spins): 27 s on 16 vCPUs (AMD EPYC).", "Together these used 31 vCPU-minutes."]}}